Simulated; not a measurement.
{"formula": "BaEuH2Br2", "space_group": "P4mm", "property": "refractive index and optical absorption", "method": {"name": "r²SCAN by independent particles, moved to HSE06's gap, without excitons, local fields, phonons or spin–orbit coupling", "program": "dft", "known_error": "We have no test on magnets, and in our tests on 54 other crystals with direct gaps over 1.2 eV, it missed the refractive index measured below the gap by 3% on average."}, "notes": ["The onsets share the error of HSE06's gap. In our tests on three rock-salt chalcogenides of divalent europium, HSE06's gap was 1 to 1.5 eV narrower than the measured one, and we have no test on its other compounds.", "The remaining notes are on the crystal's structure and ground state.", "r²SCAN can make the volume of a compound of divalent Eu 5% too small.", "r²SCAN puts europium's filled 4f states too high, so the real gap may be much wider than r²SCAN's.", "r²SCAN can choose the wrong magnetic order, or give one to a crystal that really has none."], "caution": "Some of these results are doubtful; see the notes after them.", "structure": {"cell": {"a": 4.352, "c": 7.342}, "sites": [["Ba", "1a", 0, 0, 0], ["Eu", "1b", 0.5, 0.5, 0.3827], ["H", "2c", 0.5, 0, 0.2039], ["Br", "1a", 0, 0, 0.5275], ["Br", "1b", 0.5, 0.5, 0.8314]], "relaxed_in": "r²SCAN", "starting_structure": "a calculated one from the Open Quantum Materials Database"}, "values": {"refractive_index_at_long_wavelengths": 1.9, "electronic_permittivity": 3.6, "refractive_index_at_589_nm": 1.95, "birefringence_at_long_wavelengths": 0.004, "birefringence_at_589_nm": 0.002, "abbe_number": 23, "onset_of_direct_absorption_at_1_per_μm_eV": 3.14, "onset_above_band_gap_eV": 0.3, "onset_of_direct_absorption_at_10_per_μm_eV": 4.11, "direct_absorption_at_589_nm_per_μm": 0, "efficiency_of_an_ideal_solar_cell_0.5_μm_thick_by_direct_absorption_percent": 3.8}, "ground_state": {"method": "r²SCAN", "program": "dft", "energy_above_hull_meV_per_atom": 23, "magnetic_order": "antiferromagnetic", "kind_of_order_is_decided_in_this_method": false}, "notes_on_the_results": {"notes": ["Every transition is moved up by 1.95 eV, which makes the least direct gap 2.88 eV, as in HSE06. The band gap in HSE06 is 2.84 eV, and without phonons nothing is absorbed between the two.", "The transition across r²SCAN's least direct gap is weak: its Kane energy 2|p|²/m is 0.04 eV, as a mean over polarisations (0.05 across c and 0.00 along c). That is summed over the 2 transitions within about 0.03 eV of the lowest. No transition at that point up to 3.0 eV higher has a mean Kane energy of 1 eV.", "Some polarisation reaches 1 per μm at 3.05 eV, and at 3.17 eV all of them do, a spread of 0.12 eV. By axis, it is first reached at 3.05 eV across c and 3.17 eV along c.", "Up to 10 eV, the mean ε₂, smoothed by 0.1 eV, has peaks of 1.2 at 4.3 eV, 5.6 at 7.7 eV and 5.4 at 8.8 eV.", "Sunlight (AM1.5G) offers 2.8 mA/cm² above the band gap of 2.84 eV, of which a film 500 nm thick on a mirror, with no reflection at its front, absorbs 1.6. With only the radiative loss of a perfect absorber with that gap, a film's efficiency would be 3.8%. That is as uncertain as the absorption near the edge.", "The shift exceeds the gap that it corrects, so the strength of the absorption near the edge is uncertain. Where that absorption is strong, the index is uncertain too, even at long wavelengths. In a magnet one shift for all transitions is crude, and those within an ion's own shell, which colour many such crystals, are missing. r²SCAN misplaces the f levels of Eu, so the transitions from or to them are unreliable.", "The remaining notes are on the crystal's structure and ground state.", "The magnetic order is undecided, since the lowest states are too close to rank with confidence.", "The gap depends on the order: in r²SCAN and on the same k-points, another state, with a net moment of 7.0 μB per formula unit, has a gap that is 0.08 eV narrower."]}, "run_times": {"this_property": ["HSE06 single point (12 atoms, 32 k-points, spin-polarised): 22 s on 16 vCPUs (Intel Xeon).", "r²SCAN single point with independent-particle optics (12 atoms, 144 k-points, 36-point k-mesh for the optics, 129 bands, k·p interpolation between the k-points, spin-polarised): 3.2 min on 4 vCPUs (Intel Xeon).", "r²SCAN single point with independent-particle optics (12 atoms, 144 k-points, 1 k-point for the optics, 52 empty bands, spin-polarised): 2.1 min on 4 vCPUs (Intel Xeon).", "Together these used 27 vCPU-minutes."]}}